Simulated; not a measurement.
{"material": "amorphous SiO₂/largely crystalline HfO₂ with an oxide layer of 75% V and 25% Ca", "family": "dipole layers between amorphous silica and largely crystalline hafnia", "design": {"dopant": "Ca", "codopant": "V", "share": 75}, "added_cations_1e14_per_cm2": {"Ca": 1.81, "V": 5.44}, "method": "Learned potentials made this structure. NEP89 quenched the two films, and PET-MAD relaxed them, and then, with every mass set to 25 u, melted the middle of the stack at 5000 K, held it at 3200 K for 4.5 ps, cooled it to 1400 K in 9 ps and then to 100 K, and relaxed it. r²SCAN at 500 eV (PAW, Γ point, dipole correction) then relaxed it for up to 12 steps, towards 0.12 eV/Å. Atoms tagged 0 stayed where the potentials put them, and those tagged 2 moved as one body. The undoped stacks' and crystalline oxides' values were calculated beforehand in the DFT code, with the same PAW files. A threshold shift is the vacuum step of a blank, which is the same stack with a layer of HfO₂, less this stack's.", "check_against_measurements": "This method missed its check: for six elements, differences between mean shifts were 0.32 V off, where 0.25 was allowed and predicting no change gives 0.44. That supports a large change's direction, and not its size. The other quantities are unchecked. No measured shift was compared for Ca. No measured shift was compared for V.", "limits": "There is no silicon channel, gate metal or fixed charge, and the layer was put at the interface by hand. The potentials have no explicit long-range electrostatics. PET-MAD's energies favour large dipoles more than r²SCAN's do, so it probably exaggerates differences between layers. The slab's free faces can set its gap. The melt's height is fixed by an assumed volume for each oxide, which the added thickness mostly repeats.", "note": "This is one small glass. Its step scatters from glass to glass by 0.6 to 1.2 V, depending on the layer, so only the mean of many is a prediction. A state's shares are as the DFT code divides it among the atoms, and another division would give other shares.", "zero_of_the_shifts": "The blank only adds HfO₂ to HfO₂, which should shift nothing, yet its vacuum step lies 0.26 ± 0.05 V from that of the stack with no layer, for an unknown cause. So the zero of these shifts is unsure by about that much, and those from the blank were mostly more negative than the measured ones.", "threshold_shift_of_all_cells_V": {"mean": -0.392, "standard_error": 0.072, "cells": 125, "mean_from_the_stack_with_no_layer": -0.116}, "r2SCAN": {"vacuum_step_hafnia_less_silica_eV": -1.316, "slab_gap_eV": 2.178, "highest_filled_state_shares": {"O": 0.94, "Si": 0.0, "Hf": 0.06, "V": 0.0, "Ca": 0.0}, "lowest_empty_state_shares": {"O": 0.25, "Si": 0.01, "Hf": 0.0, "V": 0.73, "Ca": 0.0}, "threshold_shift_V": -0.611, "largest_force_left_eV_per_angstrom": 0.068, "dopants": {"Ca": {"effective_coordination_number": 4.46, "oxygen_bond_angstrom": 2.363, "share_of_its_oxygens_on_Si": 0.55, "share_of_its_oxygens_on_Hf": 0.0}, "V": {"effective_coordination_number": 3.98, "oxygen_bond_angstrom": 1.733, "share_of_its_oxygens_on_Si": 0.27, "share_of_its_oxygens_on_Hf": 0.36}}, "Si_O_Si_bridges": 44, "oxygens_on_one_Si": 8, "O_O_bonds": 0}, "structure_from_the_learned_potentials": {"cell_angstrom": [10.5, 10.5, 30.0], "elements": "O O O O Si O O Si Si Si O O Si O O O O Si Si O O O O O Si Si O Si O O O O O Si Si Si O Si Si Si Si O O O O O O Si O O O O O O O O O O Si Si Si O O Si O O Si O O O Si O O O O O Hf O O Hf O O O O Hf O O O O O O O Hf O Hf O Hf O O Hf O O Hf Hf Hf Hf O Hf Hf O O Hf O O Hf O O O O O O Hf Hf O Hf O O O O O Hf Hf Hf O O Hf O Hf O O Hf O O O O V V O O V Ca V O O O O O O O V O O O O Ca O V O O", "tags": "1011010000011000100100010110010101111111100011011001010111101110100100012111122221221221111122111222111211122112121221212111211212122222122112221111111111111111111111111", "positions_angstrom": [[2.608, 8.015, 9.465], [8.428, 9.501, 7.553], [1.632, 5.741, 10.813], [8.603, 6.204, 15.021], [6.46, 1.243, 6.076], [8.692, 6.304, 10.909], [7.334, 5.438, 5.793], [0.918, 10.482, 6.59], [5.293, 10.36, 8.321], [8.407, 6.592, 6.252], [3.147, 2.494, 6.159], [9.361, 3.655, 10.891], [7.72, 7.589, 11.173], [2.041, 4.934, 6.13], [6.105, 4.55, 8.043], [6.341, 0.931, 7.669], [5.364, 0.103, 9.918], [0.314, 2.493, 8.403], [7.405, 8.448, 8.248], [1.234, 2.488, 9.745], [0.814, 1.424, 7.313], [8.409, 8.034, 5.421], [5.873, 8.886, 7.86], [4.922, 4.952, 12.956], [0.693, 5.272, 6.997], [9.359, 8.742, 13.533], [5.526, 1.524, 12.123], [3.574, 0.929, 6.205], [9.287, 2.164, 8.796], [4.855, 2.629, 9.635], [3.861, 0.274, 7.68], [8.425, 8.793, 14.85], [2.281, 0.068, 5.692], [1.382, 9.11, 9.326], [8.323, 7.558, 15.908], [10.039, 6.018, 14.29], [9.777, 3.902, 16.767], [1.426, 6.807, 9.696], [8.734, 2.236, 10.32], [8.748, 4.904, 11.712], [1.789, 1.404, 10.84], [7.872, 6.982, 7.744], [10.147, 10.115, 5.642], [5.003, 0.852, 5.406], [8.323, 9.637, 18.807], [0.296, 8.049, 9.956], [0.218, 3.897, 7.662], [5.698, 1.59, 10.511], [0.9, 1.66, 12.206], [9.927, 5.966, 6.226], [1.153, 6.205, 8.225], [5.08, 5.127, 10.344], [7.592, 0.254, 5.416], [3.159, 1.987, 11.382], [3.555, 4.084, 8.17], [7.166, 2.166, 10.23], [6.28, 6.984, 11.745], [3.38, 10.482, 13.03], [9.976, 1.116, 12.782], [6.264, 4.364, 6.411], [5.847, 5.389, 11.753], [1.644, 10.442, 10.207], [9.792, 5.03, 12.977], [4.898, 4.13, 9.084], [9.111, 1.084, 11.399], [6.743, 2.852, 5.962], [3.355, 4.049, 6.544], [0.634, 5.405, 15.258], [0.94, 9.397, 7.794], [4.732, 4.597, 5.856], [8.635, 9.6, 5.944], [7.497, 8.46, 9.854], [4.489, 9.534, 22.778], [2.916, 7.738, 20.943], [5.496, 9.246, 19.461], [8.263, 5.833, 18.862], [9.763, 4.247, 18.935], [7.258, 0.788, 24.538], [1.96, 9.533, 22.572], [0.718, 2.535, 24.16], [7.258, 7.791, 24.55], [0.202, 6.129, 19.068], [7.258, 4.284, 24.544], [4.815, 4.289, 24.587], [4.513, 0.68, 19.308], [4.814, 7.783, 24.589], [4.493, 2.537, 22.773], [8.036, 7.755, 20.771], [2.505, 5.807, 13.509], [1.281, 3.7, 18.13], [5.975, 4.013, 20.172], [8.373, 8.537, 12.278], [5.963, 2.535, 24.167], [9.736, 9.534, 22.781], [4.339, 4.537, 19.14], [1.134, 2.674, 15.528], [7.252, 2.386, 20.417], [4.816, 0.787, 24.589], [7.209, 6.044, 22.589], [5.962, 9.534, 24.17], [2.945, 6.052, 18.917], [3.134, 4.422, 20.897], [8.018, 0.838, 17.668], [0.713, 6.035, 24.163], [1.943, 2.576, 20.339], [1.599, 9.829, 20.495], [3.153, 0.851, 20.965], [3.375, 7.785, 23.058], [5.957, 6.036, 24.17], [0.596, 4.111, 20.545], [7.815, 2.404, 16.1], [8.622, 7.787, 23.071], [8.671, 2.508, 18.894], [7.208, 9.536, 22.585], [7.104, 5.788, 20.476], [4.492, 6.037, 22.77], [10.07, 4.289, 24.591], [4.211, 7.637, 17.211], [2.011, 7.788, 24.536], [0.756, 1.038, 20.02], [9.738, 6.039, 22.777], [1.663, 5.971, 20.447], [7.153, 9.741, 20.512], [6.845, 7.366, 16.537], [3.378, 4.286, 23.055], [6.796, 10.483, 16.307], [8.423, 4.214, 20.922], [1.965, 2.538, 22.572], [5.353, 6.446, 19.811], [2.011, 4.282, 24.529], [4.016, 7.883, 19.223], [3.38, 0.785, 23.055], [8.626, 4.287, 23.07], [10.071, 0.787, 24.59], [9.74, 2.539, 22.777], [0.716, 9.533, 24.162], [0.313, 8.383, 20.16], [8.628, 0.786, 23.067], [2.011, 0.783, 24.526], [2.942, 9.644, 19.044], [9.343, 7.683, 19.005], [1.962, 6.042, 22.576], [10.069, 7.783, 24.594], [7.213, 2.541, 22.583], [9.82, 1.055, 16.64], [4.016, 1.484, 13.054], [5.278, 6.574, 16.491], [7.211, 4.531, 12.012], [5.257, 5.113, 17.357], [5.171, 0.15, 15.814], [1.437, 4.083, 12.1], [9.417, 2.431, 15.754], [5.839, 0.847, 20.908], [4.685, 6.348, 14.918], [8.416, 0.762, 21.002], [3.13, 3.211, 13.59], [3.639, 2.597, 19.081], [4.307, 0.438, 17.214], [6.389, 1.47, 18.668], [1.283, 4.041, 16.375], [10.171, 10.114, 13.334], [2.971, 4.524, 15.891], [9.426, 7.793, 17.036], [10.431, 7.509, 13.701], [3.692, 8.028, 13.578], [9.472, 2.13, 13.923], [3.58, 4.777, 14.196], [4.707, 9.247, 15.043], [4.801, 1.477, 14.645]]}, "structure_after_r2SCAN": {"cell_angstrom": [10.5, 10.5, 30.0], "elements": "O O O O Si O O Si Si Si O O Si O O O O Si Si O O O O O Si Si O Si O O O O O Si Si Si O Si Si Si Si O O O O O O Si O O O O O O O O O O Si Si Si O O Si O O Si O O O Si O O O O O Hf O O Hf O O O O Hf O O O O O O O Hf O Hf O Hf O O Hf O O Hf Hf Hf Hf O Hf Hf O O Hf O O Hf O O O O O O Hf Hf O Hf O O O O O Hf Hf Hf O O Hf O Hf O O Hf O O O O V V O O V Ca V O O O O O O O V O O O O Ca O V O O", "tags": "1011010000011000100100010110010101111111100011011001010111101110100100012111122221221221111122111222111211122112121221212111211212122222122112221111111111111111111111111", "positions_angstrom": [[2.582, 8.029, 9.467], [8.428, 9.501, 7.553], [1.626, 5.765, 10.82], [8.397, 6.261, 14.982], [6.46, 1.243, 6.076], [8.626, 6.262, 10.949], [7.334, 5.438, 5.793], [0.918, 10.482, 6.59], [5.293, 10.36, 8.321], [8.407, 6.592, 6.252], [3.147, 2.494, 6.159], [9.285, 3.637, 10.959], [7.662, 7.562, 11.174], [2.041, 4.934, 6.13], [6.105, 4.55, 8.043], [6.341, 0.931, 7.669], [5.36, 0.104, 9.917], [0.314, 2.493, 8.403], [7.405, 8.448, 8.248], [1.186, 2.486, 9.772], [0.814, 1.424, 7.313], [8.409, 8.034, 5.421], [5.873, 8.886, 7.86], [4.717, 5.049, 12.942], [0.693, 5.272, 6.997], [9.226, 8.765, 13.545], [5.466, 1.532, 12.118], [3.574, 0.929, 6.205], [9.287, 2.164, 8.796], [4.824, 2.627, 9.638], [3.861, 0.274, 7.68], [8.23, 8.843, 14.816], [2.281, 0.068, 5.692], [1.347, 9.105, 9.332], [8.057, 7.606, 15.864], [9.872, 6.061, 14.337], [9.456, 3.919, 16.71], [1.415, 6.816, 9.692], [8.703, 2.228, 10.311], [8.643, 4.878, 11.782], [1.71, 1.388, 10.872], [7.872, 6.982, 7.744], [10.147, 10.115, 5.642], [5.003, 0.852, 5.406], [7.98, 9.686, 18.82], [0.265, 8.034, 9.94], [0.218, 3.897, 7.662], [5.674, 1.592, 10.51], [0.818, 1.647, 12.24], [9.927, 5.966, 6.226], [1.153, 6.205, 8.225], [5.067, 5.115, 10.346], [7.592, 0.254, 5.416], [3.078, 2.001, 11.386], [3.555, 4.084, 8.17], [7.134, 2.185, 10.225], [6.232, 6.976, 11.74], [3.299, 10.455, 12.954], [9.869, 1.108, 12.778], [6.264, 4.364, 6.411], [5.749, 5.402, 11.796], [1.567, 10.428, 10.238], [9.688, 5.032, 13.05], [4.898, 4.13, 9.084], [9.076, 1.042, 11.354], [6.743, 2.852, 5.962], [3.355, 4.049, 6.544], [0.426, 5.53, 15.402], [0.94, 9.397, 7.794], [4.732, 4.597, 5.856], [8.635, 9.6, 5.944], [7.486, 8.434, 9.848], [4.057, 9.6, 22.779], [2.514, 7.802, 20.938], [5.105, 9.287, 19.497], [7.873, 5.897, 18.857], [9.392, 4.318, 18.868], [6.826, 0.854, 24.538], [1.528, 9.599, 22.572], [0.286, 2.601, 24.161], [6.825, 7.857, 24.55], [-0.179, 6.178, 19.032], [6.825, 4.35, 24.544], [4.382, 4.355, 24.587], [4.131, 0.722, 19.314], [4.382, 7.849, 24.59], [4.061, 2.603, 22.774], [7.637, 7.816, 20.77], [2.221, 5.683, 13.542], [0.949, 3.725, 18.091], [5.591, 4.069, 20.141], [8.303, 8.543, 12.256], [5.531, 2.601, 24.167], [9.304, 9.6, 22.781], [3.941, 4.595, 19.153], [0.815, 2.741, 15.448], [6.869, 2.455, 20.412], [4.384, 0.853, 24.59], [6.777, 6.11, 22.589], [5.529, 9.6, 24.17], [2.546, 6.115, 18.903], [2.722, 4.489, 20.89], [7.705, 0.888, 17.667], [0.28, 6.101, 24.163], [1.547, 2.616, 20.342], [1.217, 9.871, 20.485], [2.744, 0.895, 20.968], [2.943, 7.851, 23.058], [5.525, 6.102, 24.17], [0.198, 4.156, 20.485], [7.518, 2.381, 16.032], [8.19, 7.853, 23.072], [8.286, 2.591, 18.864], [6.775, 9.602, 22.585], [6.713, 5.843, 20.475], [4.06, 6.103, 22.77], [9.638, 4.355, 24.592], [3.928, 7.686, 17.231], [1.579, 7.854, 24.536], [0.373, 1.082, 20.002], [9.306, 6.105, 22.777], [1.259, 6.043, 20.432], [6.769, 9.816, 20.502], [6.557, 7.39, 16.435], [2.946, 4.352, 23.055], [6.505, 10.434, 16.342], [8.014, 4.277, 20.928], [1.532, 2.604, 22.572], [4.942, 6.492, 19.859], [1.579, 4.348, 24.53], [3.635, 7.933, 19.227], [2.948, 0.851, 23.056], [8.194, 4.353, 23.07], [9.639, 0.853, 24.59], [9.308, 2.605, 22.778], [0.284, 9.599, 24.162], [-0.059, 8.399, 20.182], [8.196, 0.852, 23.067], [1.579, 0.849, 24.526], [2.568, 9.695, 19.04], [8.956, 7.738, 19.013], [1.53, 6.108, 22.577], [9.637, 7.849, 24.594], [6.781, 2.607, 22.583], [9.544, 1.099, 16.664], [3.937, 1.453, 13.016], [4.982, 6.612, 16.509], [7.104, 4.531, 12.113], [4.942, 5.171, 17.396], [4.882, 0.13, 15.849], [1.35, 4.065, 12.042], [9.137, 2.43, 15.719], [5.433, 0.926, 20.915], [4.345, 6.345, 14.957], [8.02, 0.839, 21.0], [3.04, 3.159, 13.596], [3.268, 2.646, 19.101], [3.99, 0.502, 17.218], [6.074, 1.429, 18.693], [1.02, 4.068, 16.358], [10.073, 10.118, 13.358], [2.728, 4.465, 15.891], [9.096, 7.842, 17.049], [10.303, 7.542, 13.756], [3.301, 8.018, 13.655], [9.254, 2.096, 13.886], [3.381, 4.74, 14.216], [4.354, 9.24, 15.096], [4.648, 1.432, 14.639]]}, "run_times": ["melt and quench of 2 cells with the learned potential PET-MAD, 64 runs (169 atoms): 3,159 to 12,857 s each on 4 vCPUs (AMD EPYC, Intel Xeon).", "r²SCAN relaxation, 128 runs (169 atoms): 112 to 1,063 s each on 16 vCPUs (AMD EPYC, Intel Xeon).", "HSE06 single point, 4 runs (169 atoms): 953 to 1,256 s each on 16 vCPUs (AMD EPYC, Intel Xeon)."]}